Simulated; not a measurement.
{"formula": "Cs4PuF7", "space_group": "C2/m", "property": "Bader charges", "method": {"name": "r²SCAN+U (U = 1 eV on Pu), with Bader's analysis of the density", "program": "our DFT code", "known_error": "In our tests on over 100 crystals, our DFT code's and VASP's mean charges of an element differed by 0.01 e in the median, and by about 0.3 e at most, in perchlorates, where our DFT code's match a calculation with all the electrons."}, "notes": ["Sites are numbered by element in the order of the structure's list, and are given only where an element's atoms differ by 0.05 e or more.", "A Bader charge is not an oxidation state: in a salt it's usually smaller, and in an alloy it also counts how the atoms share the space.", "Our own script averages the atoms' charges, and gives any maximum of the density on a bond between two like atoms of a non-metal or metalloid to those atoms.", "The values leave out spin–orbit coupling.", "The remaining notes are on the crystal's structure and ground state.", "With spin–orbit coupling a gap in r²SCAN+U is usually too narrow, so it needn't be nearer the real one than the gap without.", "r²SCAN+U can choose the wrong magnetic order, or give one to a crystal that really has none."], "caution": "The crystal's structure or ground state is in some doubt; see the notes after the results.", "structure": {"cell": {"a": 21.975, "b": 4.641, "c": 6.653, "beta": 108.5}, "sites": [["Cs", "4i", 0.2973, 0, 0.8157], ["Cs", "4i", 0.4104, 0, 0.4586], ["Pu", "2a", 0, 0, 0], ["F", "2b", 0, 0.5, 0], ["F", "4i", 0.0466, 0, 0.7435], ["F", "4i", 0.0995, 0, 0.2463], ["F", "4i", 0.2812, 0, 0.2448]], "relaxed_in": "r²SCAN+U (U = 1 eV on Pu)", "starting_structure": "a calculated one from the Alexandria database"}, "values": {"mean_charges_e": {"Cs": 0.91, "Pu": 2.27, "F": -0.84}, "charges_of_unlike_sites_e": {"F1": -0.82, "F2": -0.82, "F3": -0.83, "F4": -0.88}, "mean_basin_volumes_Å3": {"Cs": 37.8, "Pu": 19.0, "F": 19.3}}, "ground_state": {"method": "r²SCAN+U", "program": "our DFT code", "energy_above_hull_meV_per_atom": 74, "magnetic_order": "ferromagnetic", "kind_of_order_is_decided_in_this_method": false}, "notes_on_the_results": {"notes": ["The basins leave out 5% of the cell, where the density is under 0.001 electrons per bohr³.", "The remaining notes are on the crystal's structure and ground state.", "The ground state's moments on plutonium are the spins alone, without the orbital moments that spin–orbit coupling brings. The real moments on plutonium, and their order, may be quite different, or they may vanish.", "The magnetic order is undecided, since the lowest states are too close to rank with confidence."]}, "run_times": {"this_property": ["Our DFT code, r²SCAN+U single point with Bader charges (12 atoms, 120 k-points, spin-polarised): 67 s on 16 vCPUs (Intel Xeon)."]}}